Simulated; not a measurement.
{"property": "hyperfine couplings of a paramagnetic defect, as ESR and ENDOR would see them", "host": "germanium", "formula": "Ge", "defect": "Cd on a site of Ge", "symbol": "Cd_Ge", "charge": 0, "spin_S": "1", "method": "Every coupling is calculated by DFT, and not measured, in the plane-wave PAW program VASP 6.6.1 (a patched build), with the tensors as in Szász, Hornos, Marsman and Gali (Phys. Rev. B 88, 075202). Each is under its method's name: the screened hybrid HSE06; DD-PBE0, an unscreened hybrid with a share of 1/ε∞ = 0.065 of exact exchange (with ε∞ from HSE06 in our DFT code); the meta-GGA r²SCAN; or the GGA PBEsol. With less exact exchange a trapped carrier tends to spread further. The cell has 216 sites, on the measured lattice (at 298 K, doi:10.1107/S0021889875010965), with one mean-value k-point, a cutoff of 400 eV and the PAW files Cd_GW and Ge_GW. The starting structure and the spin came from an earlier search over sites, shapes and spins, in r²SCAN and HSE06 in our DFT code. HSE06 relaxed it at that spin, aiming at forces under 0.05 eV/Å. Each method was then made self-consistent at that one structure and spin, from HSE06's orbitals. To show the one k-point's error, which is probably smaller in the hybrids, PBEsol was also run on a 2×2×2 Monkhorst–Pack mesh. It leaves out the frozen core's polarisation at Cd and Ge. No quadrupole coupling is given for Ge, as the field gradient there depends too much on the PAW file or on spin–orbit coupling. No zero-field splitting is given, since this method can't give one for spins on heavier atoms or on separate anions. The calculation is scalar-relativistic, with no spin–orbit coupling, and so has no g shift and no orbital term. It has no vibrations either. Nuclear spins, moments and abundances are from EasySpin's table, after Stone (IAEA INDC(NDS)-0658 and 0650).", "lab_check": "For nuclei other than transition-metal guests' own, the method passed its check against 73 measured couplings of 45 centres: HSE06's median error in a coupling's size was 7%, with 65 within 30%. DD-PBE0's was 7%, r²SCAN's 10% and PBEsol's 19%. HSE06's median error in 16 measured quadrupole couplings' sizes was 8%, and 58 of 71 centres had the point group of their source's model. Signs weren't checked, and many of the measured values were read from abstracts or from others' tables. Another 8 measured centres have no finished calculation.", "known_error": "In tests in HSE06 on a few centres, the largest coupling of the atom with the most spin changed by up to 7% in a cell twice as large (5 centres, in SiC, AlN, Si₃N₄ and HfO₂), by up to 3% with a higher cutoff and finer grids (9 centres), and by under 1% when relaxed further (10). In the first two of those tests, weaker couplings changed by up to 11% and 6%. All of those were at the Γ point. For five more centres in smaller cells of InGaZnO₄, In₂O₃ and ZnO, three of them at a mean-value point, the higher cutoff and finer grids changed none by over 4%. In narrower gaps the spin reaches further, and the errors are larger: for Se⁺ in Si, in PBEsol, 512 sites on a mesh changed the nearest Si's coupling by about 20%, and a weaker one by over a factor of two. Each PAW file was tested on a few small radicals or free ions, against all-electron X2C in PySCF in the same functional, with the coupling's operator by our own code. Each isotope below has VASP's error in a for the worst test with s-like spin, and for the worst with pure p or d spin, whose a comes from polarisation alone, where there was such a test. Those errors are percentages of the all-electron HSE06 value, and a positive one lies on the side away from zero. With p or d spin, much of r²SCAN's and PBEsol's difference from HSE06 in a is this error in the core's treatment, so b and the atoms' spins compare the functionals more fairly. The field gradients weren't tested in that way. Quadrupole couplings of B, Zn, Ga, Ge and In may be somewhat off. Searching 47 defects again, with three times the random moves, found a state that was over 0.1 eV lower at 5 of their 154 stable charges (3%), all in oxides.", "definitions": "Couplings are for H = S·A·I, with the state's whole spin S, and include the sign of the isotope's magnetic moment. The isotropic part a is the contact term. The axial part b is half of the dipolar principal value of largest size, so an axial tensor has a + 2b along its axis and a − b across it. At g = 2, 28.0 MHz splits a line by 1 mT. Vzz is the electric field gradient's principal value of largest size, and η is |Vxx − Vyy|/|Vzz|. In the methods other than HSE06, b and Vzz are from the principal values whose axes lie nearest to HSE06's. An atom's spin is the net spin, in electrons, of all the space that is nearer to it than to any other atom, so a vacancy's is shared among its neighbours. The parts by angular momentum are those within its PAW sphere, which misses much of a diffuse orbital and can take in some of a neighbour's. Places are in Å from the defect's middle. They and the axes are in the Cartesian frame of the primitive cell below. A small v is a vacancy.", "notes": ["In HSE06 19% of the net spin lies on the half of the cell's atoms that are furthest from the defect and from its main spins, so its couplings probably depend on the cell's size.", "In PBEsol on the mesh a level is partly filled, or a filled one lies above an empty one, so there the state isn't a gapped ground state at this spin.", "In PBEsol the largest coupling of the atom with the most spin differs between the one k-point and the mesh by 28% of the larger, so the other methods' values may be rough too."], "structure_in_HSE06": {"in_words": "One Cd lies on a 4-fold site of Ge, with 4 Ge at 2.51 to 2.57 Å.", "atoms_as_element_x_y_z_spin": ["Cd 0.00 0.00 0.00 0.17", "Ge -1.45 -1.45 1.45 0.01", "Ge 1.50 1.50 1.44 0.18", "Ge 1.50 -1.44 -1.50 0.18", "Ge -1.44 1.50 -1.50 0.18"]}, "spin_on_all_atoms_by_element": {"HSE06": {"Cd": 0.17, "Ge": 1.84}, "DD-PBE0": {"Cd": 0.13, "Ge": 1.87}, "r²SCAN": {"Cd": 0.14, "Ge": 1.86}, "PBEsol": {"Cd": 0.11, "Ge": 1.89}, "PBEsol on the mesh": {"Cd": 0.11, "Ge": 1.89}}, "isotopes": {"¹¹¹Cd": {"I": "1/2", "γ/2π_MHz/T": -9.069, "natural_abundance_percent": 12.8, "tests_on_radicals": {"with s-like spin": {"all_electron_a_in_HSE06_MHz": -3658, "VASP's_error_percent": {"HSE06": -2, "r²SCAN": -4, "PBEsol": 2}}, "VASP's_error_in_b_in_HSE06_percent": 3}}, "⁷³Ge": {"I": "9/2", "γ/2π_MHz/T": -1.49, "Q_barn": -0.19, "natural_abundance_percent": 7.73, "tests_on_radicals": {"with s-like spin": {"all_electron_a_in_HSE06_MHz": -209, "VASP's_error_percent": {"HSE06": 1, "r²SCAN": -2, "PBEsol": 1}}, "with pure p spin": {"all_electron_a_in_HSE06_MHz": -60.2, "VASP's_error_percent": {"HSE06": -3, "r²SCAN": -14, "PBEsol": 0}}, "VASP's_error_in_b_in_HSE06_percent": 1}}}, "about_the_shells": "No symmetry was imposed on the runs. The approximate point group has those of the crystal's operations that keep the nearby atoms within 0.07 Å (0.2 Å in a flexible network, if its bonds match), and the main spins and their couplings within 15%, in HSE06 or on a mesh if one was run. Spins and tensors are averaged over it, since the supercell and its k-point often have less symmetry than the defect. Where they split like nuclei by more than that, the group found is too low. A shell is the nuclei of one element that lie about as far from the defect's middle and whose principal values match within about 5% of the largest, by symmetry or by chance. Its values are their mean, and its place, neighbours and axis are those of one of them. Only the defect's own atoms, those with the most spin and the most strongly coupled are given, and none that lies nearly as close to the defect's image in the next cell. The values are for one frozen structure, whose spin can be gathered on fewer atoms than ESR finds. A real centre that hops or tunnels between like distortions shows their average, and one on another of the host's sites may differ.", "approximate_point_group": "C3v", "shells": [{"nucleus": "¹¹¹Cd", "count": 1, "role": "the defect's own", "caution": "Some of these results are doubtful; see the notes after them.", "place_Å": "0.00 0.00 0.00", "from_the_nearest_atom_with_the_most_spin_Å": 2.57, "neighbours": "4 Ge at 2.51 to 2.57 Å", "spin_on_each_atom": {"HSE06": 0.165, "DD-PBE0": 0.13, "r²SCAN": 0.141, "PBEsol": 0.112, "PBEsol on the mesh": 0.11}, "spin_in_its_sphere_in_HSE06": {"s": -0.005, "p": 0.094, "d": 0.019, "f": 0.001}, "isotropic_a_MHz": {"HSE06": 98.4, "DD-PBE0": 50.9, "r²SCAN": 79.7, "PBEsol": 21.8, "PBEsol on the mesh": 21.9}, "axial_b_MHz": {"HSE06": 24.7, "DD-PBE0": 19.1, "r²SCAN": 21.1, "PBEsol": 16.2, "PBEsol on the mesh": 3.27}, "principal_values_in_HSE06_MHz": [148, 73.7, 73.7], "axis_of_b_in_HSE06": "0.58 0.58 -0.58", "notes_on_the_results": {"caution": ["Between the one k-point and the mesh, PBEsol differs by over a third in this shell's largest hyperfine coupling, so every method is rough there."]}}, {"nucleus": "⁷³Ge", "count": 3, "role": "the one with the most spin in HSE06", "place_Å": "-1.44 1.50 -1.50", "neighbours": "3 Ge at 2.41 to 2.44 Å and 1 Cd at 2.57 Å", "spin_on_each_atom": {"HSE06": 0.184, "DD-PBE0": 0.14, "r²SCAN": 0.156, "PBEsol": 0.117, "PBEsol on the mesh": 0.095}, "spin_in_its_sphere_in_HSE06": {"s": 0.008, "p": 0.103, "d": 0.003}, "isotropic_a_MHz": {"HSE06": -10.3, "DD-PBE0": -7.5, "r²SCAN": -9.57, "PBEsol": -7.19, "PBEsol on the mesh": -5.01}, "axial_b_MHz": {"HSE06": -5.17, "DD-PBE0": -3.76, "r²SCAN": -4.4, "PBEsol": -3.04}, "principal_values_in_HSE06_MHz": [-20.6, -5.34, -4.82], "axis_of_b_in_HSE06": "0.65 -0.54 0.54"}, {"nucleus": "⁷³Ge", "count": 1, "caution": "Some of these results are doubtful; see the notes after them.", "place_Å": "-1.45 -1.45 1.45", "from_the_nearest_atom_with_the_most_spin_Å": 4.17, "neighbours": "3 Ge at 2.43 Å and 1 Cd at 2.51 Å", "spin_on_each_atom": {"HSE06": 0.007, "DD-PBE0": 0.01, "r²SCAN": 0.007, "PBEsol": 0.012, "PBEsol on the mesh": 0.064}, "spin_in_its_sphere_in_HSE06": {"s": -0.002, "p": 0.001, "d": 0.003}, "isotropic_a_MHz": {"HSE06": 4.19, "DD-PBE0": 2.66, "r²SCAN": 2.53, "PBEsol": 1.92, "PBEsol on the mesh": -3.65}, "axial_b_MHz": {"HSE06": 0.18, "DD-PBE0": 0.18, "r²SCAN": 0.19, "PBEsol": 0.17, "PBEsol on the mesh": -1.49}, "principal_values_in_HSE06_MHz": [4.56, 4.01, 4.01], "axis_of_b_in_HSE06": "0.58 0.58 -0.58", "notes_on_the_results": {"caution": ["Between the one k-point and the mesh, PBEsol differs by over a third in this shell's largest hyperfine coupling, so every method is rough there."]}}, {"nucleus": "⁷³Ge", "count": 6, "place_Å": "-4.25 4.26 -1.43", "from_the_nearest_atom_with_the_most_spin_Å": 3.94, "neighbours": "4 Ge at 2.45 to 2.46 Å", "spin_on_each_atom": {"HSE06": 0.034, "DD-PBE0": 0.03, "r²SCAN": 0.032, "PBEsol": 0.028, "PBEsol on the mesh": 0.021}, "spin_in_its_sphere_in_HSE06": {"s": 0.001, "p": 0.021, "d": 0.001}, "isotropic_a_MHz": {"HSE06": -1.26, "DD-PBE0": -1.12, "r²SCAN": -1.97, "PBEsol": -1.39, "PBEsol on the mesh": -0.96}, "axial_b_MHz": {"HSE06": -1.1, "DD-PBE0": -0.92, "r²SCAN": -1.01, "PBEsol": -0.81, "PBEsol on the mesh": -0.55}, "principal_values_in_HSE06_MHz": [-3.46, -0.21, -0.09], "axis_of_b_in_HSE06": "0.68 -0.60 0.43"}, {"nucleus": "⁷³Ge", "count": 3, "place_Å": "-1.41 4.28 -4.28", "from_the_nearest_atom_with_the_most_spin_Å": 3.93, "neighbours": "4 Ge at 2.44 to 2.45 Å", "spin_on_each_atom": {"HSE06": 0.023, "DD-PBE0": 0.021, "r²SCAN": 0.022, "PBEsol": 0.019, "PBEsol on the mesh": 0.019}, "spin_in_its_sphere_in_HSE06": {"s": 0.001, "p": 0.014, "d": 0.001}, "isotropic_a_MHz": {"HSE06": -1.06, "DD-PBE0": -0.94, "r²SCAN": -1.51, "PBEsol": -1.08, "PBEsol on the mesh": -0.69}, "axial_b_MHz": {"HSE06": -0.75, "DD-PBE0": -0.64, "r²SCAN": -0.7, "PBEsol": -0.56, "PBEsol on the mesh": -0.5}, "principal_values_in_HSE06_MHz": [-2.56, -0.36, -0.27], "axis_of_b_in_HSE06": "0.64 -0.54 0.54"}, {"nucleus": "⁷³Ge", "count": 3, "place_Å": "0.00 2.87 -2.87", "from_the_nearest_atom_with_the_most_spin_Å": 2.41, "neighbours": "4 Ge at 2.41 to 2.45 Å", "spin_on_each_atom": {"HSE06": 0.01, "DD-PBE0": 0.011, "r²SCAN": 0.009, "PBEsol": 0.012, "PBEsol on the mesh": 0.02}, "spin_in_its_sphere_in_HSE06": {"s": -0.001, "p": 0.004, "d": 0.002}, "isotropic_a_MHz": {"HSE06": 1.43, "DD-PBE0": 0.8, "r²SCAN": 0.38, "PBEsol": 0.45, "PBEsol on the mesh": 0.11}, "axial_b_MHz": {"HSE06": -0.31, "DD-PBE0": -0.27, "r²SCAN": -0.27, "PBEsol": -0.24, "PBEsol on the mesh": -0.38}, "principal_values_in_HSE06_MHz": [1.97, 1.5, 0.81], "axis_of_b_in_HSE06": "-0.29 0.68 -0.68"}, {"nucleus": "⁷³Ge", "count": 6, "place_Å": "-2.83 0.01 -2.84", "from_the_nearest_atom_with_the_most_spin_Å": 2.44, "neighbours": "4 Ge at 2.44 to 2.46 Å", "spin_on_each_atom": {"HSE06": 0.035, "DD-PBE0": 0.032, "r²SCAN": 0.032, "PBEsol": 0.031, "PBEsol on the mesh": 0.023}, "spin_in_its_sphere_in_HSE06": {"p": 0.019, "d": 0.003}, "isotropic_a_MHz": {"HSE06": 0.28, "DD-PBE0": -0.1, "r²SCAN": -1.03, "PBEsol": -0.57, "PBEsol on the mesh": -0.3}, "axial_b_MHz": {"HSE06": -0.99, "DD-PBE0": -0.83, "r²SCAN": -0.88, "PBEsol": -0.74, "PBEsol on the mesh": -0.44}, "principal_values_in_HSE06_MHz": [-1.71, 1.46, 1.09], "axis_of_b_in_HSE06": "0.68 0.25 0.69"}, {"nucleus": "⁷³Ge", "count": 6, "place_Å": "-5.65 0.00 -5.67", "from_the_nearest_atom_with_the_most_spin_Å": 6.12, "neighbours": "4 Ge at 2.45 Å", "spin_on_each_atom": {"HSE06": 0.018, "DD-PBE0": 0.017, "r²SCAN": 0.018, "PBEsol": 0.017, "PBEsol on the mesh": 0.011}, "spin_in_its_sphere_in_HSE06": {"p": 0.011, "d": 0.001}, "isotropic_a_MHz": {"HSE06": -0.14, "DD-PBE0": -0.18, "r²SCAN": -0.69, "PBEsol": -0.41, "PBEsol on the mesh": -0.29}, "axial_b_MHz": {"HSE06": -0.61, "DD-PBE0": -0.57, "r²SCAN": -0.6, "PBEsol": -0.54, "PBEsol on the mesh": -0.29}, "principal_values_in_HSE06_MHz": [-1.36, 0.51, 0.43], "axis_of_b_in_HSE06": "0.69 0.21 0.69"}], "agreement_between_methods": {"about": "Each is against HSE06. The overlap is 1 − Σ|s − s′|/Σ(|s| + |s′|) over all atoms, and is 1 where their spins are the same. The counts and the mean are over the shells above that have a principal value of 5 MHz or more in HSE06, and the mean is of the changes' sizes, in the principal value whose axis lies nearest to that of HSE06's largest.", "DD-PBE0": {"overlap_of_the_atoms'_spins": 0.89, "shells_with_the_same_sign_of_a": "2 of 2", "same_strongest_shell": true, "mean_change_in_the_largest_principal_value_percent": 33}, "r²SCAN": {"overlap_of_the_atoms'_spins": 0.93, "shells_with_the_same_sign_of_a": "2 of 2", "same_strongest_shell": true, "mean_change_in_the_largest_principal_value_percent": 14}, "PBEsol": {"overlap_of_the_atoms'_spins": 0.83, "shells_with_the_same_sign_of_a": "2 of 2", "same_strongest_shell": true, "mean_change_in_the_largest_principal_value_percent": 49}}, "host_crystal": {"space_group": "Fd-3m", "primitive_cell_Å": ["0.0000 2.8289 -2.8289", "-2.8285 -2.8288 0.0000", "0.0000 2.8289 2.8289"], "supercell_matrix": [[3, 6, 3], [3, 0, 3], [3, 0, -3]], "nearest_image_Å": 17}, "run_times": ["a rough start in PBEsol or PBEsol+U, an HSE06 relaxation, and the couplings in HSE06 and then in the three other methods, and in PBEsol on a mesh, in VASP (216 atoms): 13,711 s on 32 vCPUs (AMD EPYC)."]}